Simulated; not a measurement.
{"formula": "MoFePt6", "space_group": "P4/mmm", "property": "Bader charges", "method": {"name": "r²SCAN, with Bader's analysis of the density", "program": "our DFT code", "known_error": "In our tests on over 100 crystals, our DFT code's and VASP's mean charges of an element differed by 0.01 e in the median, and by about 0.3 e at most, in perchlorates, where our DFT code's match a calculation with all the electrons."}, "notes": ["A Bader charge is not an oxidation state: in a salt it's usually smaller, and in an alloy it also counts how the atoms share the space.", "Our own script averages the atoms' charges, and gives any maximum of the density on a bond between two like atoms of a non-metal or metalloid to those atoms.", "Electrons between the atoms, as in an electride, count as an atom's unless the density has a maximum there.", "The values leave out spin–orbit coupling.", "The remaining notes are on the crystal's structure and ground state.", "r²SCAN puts the magnetic metals Cr, Fe and Co too low in energy beside many of their compounds, so one that has been made can seem unstable, most of all where that element is among its competing phases.", "r²SCAN can give a metal moments that are too large, or that the real one lacks, and can choose the wrong order."], "caution": "The crystal's structure or ground state is in some doubt; see the notes after the results.", "values": {"mean_charges_e": {"Mo": 1.27, "Fe": 0.99, "Pt": -0.38}, "mean_basin_volumes_Å3": {"Mo": 12.1, "Fe": 9.9, "Pt": 16.3}}, "structure": {"cell": {"a": 3.914, "c": 7.821}, "sites": [["Mo", "1a", 0, 0, 0], ["Fe", "1b", 0, 0, 0.5], ["Pt", "1c", 0.5, 0.5, 0], ["Pt", "1d", 0.5, 0.5, 0.5], ["Pt", "4i", 0, 0.5, 0.2488]], "relaxed_in": "r²SCAN", "starting_structure": "a calculated one from the Alexandria database"}, "ground_state": {"method": "r²SCAN", "program": "our DFT code", "energy_above_hull_meV_per_atom": 47, "magnetic_order": "antiferromagnetic"}, "notes_on_the_results": {"notes": ["The remaining notes are on the crystal's structure and ground state.", "In its magnetic order, a distortion strains the crystal by up to 0.5%, which is averaged out in the structure that is given."]}, "run_times": {"this_property": ["Our DFT code, r²SCAN single point with Bader charges (16 atoms, 400 k-points, spin-polarised): 63 s on 16 vCPUs (AMD EPYC)."]}}